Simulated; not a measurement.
{"formula": "Mg5Ag", "space_group": "R32", "property": "orbital make-up of the electronic states", "method": {"name": "r²SCAN, with Löwdin's projections of the states", "program": "our DFT code", "known_error": "In our tests on 61 crystals, our DFT code and VASP agreed within 0.05 eV on a centre and 1 point on a share nine times in ten, but another choice of orbitals often changes a share by 10 to 60% of itself, and typically moves a centre by 0.1 eV, or by 0.3 for an early metal's d and 0.7 for a metal's p."}, "notes": ["Our DFT code projects the states on free atoms' orbitals, made orthogonal by Löwdin's method, and our own script averages over energy, so counts and shares are approximate.", "A shell's centre is the mean energy of the middle 80% of its filled states, over all its element's atoms, and its marks are the means around their 10% and 90% points. Its count includes its share of the bonds, so a formally empty shell has one too.", "Energies are from the Fermi level, and states are counted down to −12 eV. A shell may have gaps between its marks, so its centre is a mean and needn't be a level. Weight in a distant band can pull a mark far out, and the centre too.", "Densities of states are of both spins, and are converged to about 5%, except beside narrow peaks and in dips. Those at the Fermi level are averaged over about 0.1 eV, so beside a steep edge they take in its tail."], "caution": "Some of these results are doubtful; see the notes after them.", "values": {"filled_shells": {"Ag 4d": {"electrons_per_atom": 9.9, "centre_eV": -5.18, "lower_mark_eV": -5.4, "upper_mark_eV": -4.7}}, "states_at_the_fermi_level_per_eV_per_atom": 0.26, "mean_states_per_eV_per_atom_in_ranges_from_the_fermi_level": {"−1.5 to 0 eV": 0.36, "−0.3 to 0 eV": 0.3, "0 to 0.3 eV": 0.24, "0 to 1.5 eV": 0.34}, "shares_at_the_fermi_level_percent": {"Ag 4d": 1, "the rest": 99}, "states_at_the_fermi_level_per_eV_per_atom_of_its_element": {"Ag 4d": 0.02}}, "structure": {"cell": {"a": 5.373, "c": 14.881}, "sites": [["Mg", "6c", 0, 0, 0.1646], ["Mg", "9d", 0.6574, 0, 0], ["Ag", "3b", 0, 0, 0.5]], "relaxed_in": "r²SCAN", "starting_structure": "a calculated one from the Alexandria database"}, "ground_state": {"method": "r²SCAN", "program": "our DFT code", "energy_above_hull_meV_per_atom": 37, "magnetic_order": "none"}, "notes_on_the_results": {"notes": ["Within 1.5 eV of the Fermi level the density of states, per eV and atom and averaged over about 0.1 eV, is highest (0.48) at +1.45 eV. Within 1.5 eV of the Fermi level it is lowest (0.24) at +0.10 eV.", "The rest of the states lies in shells that aren't named, such as most elements' outer s, or in no orbital, as between the atoms. At the Fermi level it is so large that the named shells are a poor description. Most metals' empty p shells aren't projected on, so their neighbours' counts and shares take in part of that weight.", "The remaining notes are on the crystal's structure and ground state.", "Another structure of this formula, one from the Materials Project in space group P-62m, lies 7 meV per atom below the crystal."]}, "run_times": {"this_property": ["Our DFT code, r²SCAN single point with density of states (6 atoms, 8×8×8 k-mesh, 15×15×15 k-mesh for the density of states): 26 s on 16 vCPUs (Intel Xeon)."]}}